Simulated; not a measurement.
{"material": "amorphous La₀.₉Ca₀.₁O₁.₄₅ on Si", "family": "amorphous insulators on silicon, germanium and other cubic channels", "design": {"channel": "Si", "host": "La", "guest": "Ca", "share": 0.1, "nitrogen": 0}, "what": "one periodic stack of amorphous La₀.₉Ca₀.₁O₁.₄₅ and Si(001), with two interfaces", "formula": "Ca4La36O74Si88", "method": "A stack is periodic, with two abrupt interfaces on Si(001), and has no native oxide, interlayer, hydrogen or fixed charge. The insulator has just enough extra anions to take the electrons of the faces' cut bonds. The insulator was melted and quenched between the faces by the learned potential PET-MAD, with every mass set to 25 u, under restraints that keep the channel whole, its back bonds free of anions, the anions apart and the film unpolarised. Then r²SCAN relaxed it for up to about eight steps at one k-point, with the channel's inner planes held, and lined up the two sides by the potentials at their atoms. The insulator's edges are medians over 6 cells of the glass alone, which PET-MAD quenched and r²SCAN relaxed. They are from PBE0 with 1/ε∞ of exact exchange, in one snapshot of PET-MAD's zero-point and 300 K vibrations. The channel's edges are HSE06's at r²SCAN's lattice, with the valence edge raised as spin–orbit coupling raises r²SCAN's. The code is our DFT code, but for the channel's lattice and spin–orbit shift and the glass's ε∞, which are VASP's.", "check_against_measurements": {"summary": "This method failed its check, against internal photoemission from one group on 12 channels and photoemission from seven groups on silicon. Between channels, a change in the insulator's conduction edge over the channel's valence edge was 0.68 eV off (root mean square), where 0.5 was allowed and predicting no change gives 0.70. A change of insulator was 0.69 eV off for electrons, against 0.64, and 0.87 for holes, against 0.92. Without silica, both were about twice as far off as predicting no change. Against internal photoemission, the conduction edges of insulators other than silica lay 0.5 eV too low on silicon, on average, and 0.5 eV too high on germanium. Barriers for holes were 0.7 eV too high on average, and Al₂O₃'s and HfO₂'s on silicon 0.9 to 2.3 eV too high. Nine of the alloy channels weren't compared, SiGe among them. The channel's gap, which the barrier for electrons subtracts, is unchecked, as are the density, the permittivity and the bonds.", "properties": {}}, "caveats": ["The potential feels no long-range field, and it sets where the ions near the interface end up, and so the interface's dipole. Melting eight pairs again in r²SCAN moved their mean barriers by up to 0.7 eV, and the standard errors leave that out.", "A stack has a gap if r²SCAN gives it over 0.3 eV at its one k-point. The others are averaged in, and the mean is unsound if they are the majority.", "By our own rule, a cell is partly crystallised if its cations' strongest Bragg peak is over half a perfect crystal's. Glassy ones have 0.15 to 0.4 of it, and some lie between.", "The hybrid's gaps of these glasses can miss those of real films by about 2 eV either way. Silica's is 9.9 eV against a measured 8.9 (Afanas'ev and Stesmans, 2000)."], "against_photoemission": "This very pair wasn't compared. In the check's AlLaO₃ on Si, the insulator's conduction edge over the channel's valence edge is within 0.1 eV of one group's measured value, and the barrier for holes is 0.36 eV above what follows from that group's gap of the insulator. In the check's LaLuO₃ on Si, the insulator's conduction edge over the channel's valence edge is 0.12 eV below one group's measured value, and the barrier for holes is 0.21 eV above what follows from that group's gap of the insulator. In the check's LaScO₃ on Si, the insulator's conduction edge over the channel's valence edge is 0.18 eV below one group's measured value, and the barrier for holes is within 0.1 eV of what follows from that group's gap of the insulator. This design may miss by another amount.", "this_stack": {"electron_barrier_ev": 1.344, "hole_barrier_ev": 2.299, "r2scan_gap_at_one_k_point_ev": 1.092}, "mean_of_all_stacks": {"electron_barrier_ev": 1.437, "hole_barrier_ev": 2.209, "percent_with_a_gap": 100.0}, "partly_crystallised": false, "strongest_bragg_peak_of_the_cations": 0.374, "mean_atom_of_the_channel_faces": {"bonds_to_insulator_anions": 2.0, "bonds_to_insulator_cations": 0.0, "bonds_along_the_face": 0.0, "share_with_under_four_bonds": 0.0}, "largest_force_left_ev_angstrom": 0.434, "quench_ps": 13.8, "structure_from_learned_potential": {"lattice_angstrom": [[10.88, 0.0, 0.0], [0.0, 10.88, 0.0], [0.0, 0.0, 31.665]], "sites_fractional": [["Si", 0.9959, 0.9662, 0.4347], ["Si", 0.2679, 0.2634, 0.4313], ["Si", 0.9797, 0.4832, 0.428], ["Si", 0.2727, 0.7734, 0.4288], ["Si", 0.4881, 0.9882, 0.4291], ["Si", 0.774, 0.2702, 0.428], ["Si", 0.4865, 0.4606, 0.4283], ["Si", 0.7745, 0.7646, 0.4406], ["Si", 0.1265, 0.3733, 0.3882], ["Si", 0.3753, 0.1252, 0.3861], ["Si", 0.1268, 0.8698, 0.3857], ["Si", 0.3805, 0.6195, 0.3906], ["Si", 0.6273, 0.366, 0.3835], ["Si", 0.8861, 0.1183, 0.3908], ["Si", 0.635, 0.8711, 0.3922], ["Si", 0.8702, 0.6291, 0.3894], ["Si", 0.0022, 0.2473, 0.345], ["Si", 0.2483, 0.0014, 0.3435], ["Si", 0.9974, 0.7467, 0.344], ["Si", 0.2505, 0.5016, 0.3452], ["Si", 0.499, 0.246, 0.342], ["Si", 0.7522, 0.0003, 0.3464], ["Si", 0.5044, 0.7498, 0.3467], ["Si", 0.7492, 0.5032, 0.344], ["Si", 0.125, 0.125, 0.3006], ["Si", 0.375, 0.375, 0.3006], ["Si", 0.125, 0.625, 0.3006], ["Si", 0.375, 0.875, 0.3006], ["Si", 0.625, 0.125, 0.3006], ["Si", 0.875, 0.375, 0.3006], ["Si", 0.625, 0.625, 0.3006], ["Si", 0.875, 0.875, 0.3006], ["Si", 0.0, 0.0, 0.2577], ["Si", 0.25, 0.25, 0.2577], ["Si", 0.0, 0.5, 0.2577], ["Si", 0.25, 0.75, 0.2577], ["Si", 0.5, 0.0, 0.2577], ["Si", 0.75, 0.25, 0.2577], ["Si", 0.5, 0.5, 0.2577], ["Si", 0.75, 0.75, 0.2577], ["Si", 0.125, 0.375, 0.2147], ["Si", 0.375, 0.125, 0.2147], ["Si", 0.125, 0.875, 0.2147], ["Si", 0.375, 0.625, 0.2147], ["Si", 0.625, 0.375, 0.2147], ["Si", 0.875, 0.125, 0.2147], ["Si", 0.625, 0.875, 0.2147], ["Si", 0.875, 0.625, 0.2147], ["Si", 0.0, 0.25, 0.1718], ["Si", 0.25, 0.0, 0.1718], ["Si", 0.0, 0.75, 0.1718], ["Si", 0.25, 0.5, 0.1718], ["Si", 0.5, 0.25, 0.1718], ["Si", 0.75, 0.0, 0.1718], ["Si", 0.5, 0.75, 0.1718], ["Si", 0.75, 0.5, 0.1718], ["Si", 0.125, 0.125, 0.1288], ["Si", 0.375, 0.375, 0.1288], ["Si", 0.125, 0.625, 0.1288], ["Si", 0.375, 0.875, 0.1288], ["Si", 0.625, 0.125, 0.1288], ["Si", 0.875, 0.375, 0.1288], ["Si", 0.625, 0.625, 0.1288], ["Si", 0.875, 0.875, 0.1288], ["Si", 0.9996, 0.0023, 0.0869], ["Si", 0.2503, 0.2499, 0.0866], ["Si", 0.9988, 0.5019, 0.0843], ["Si", 0.2469, 0.7535, 0.0852], ["Si", 0.4985, 0.002, 0.0849], ["Si", 0.751, 0.2502, 0.0856], ["Si", 0.4974, 0.503, 0.0874], ["Si", 0.75, 0.7507, 0.0848], ["Si", 0.1268, 0.373, 0.0435], ["Si", 0.3729, 0.1283, 0.0417], ["Si", 0.1261, 0.8857, 0.0426], ["Si", 0.3705, 0.6246, 0.0439], ["Si", 0.6259, 0.3814, 0.0454], ["Si", 0.8809, 0.1286, 0.0431], ["Si", 0.6247, 0.8791, 0.0417], ["Si", 0.8775, 0.6299, 0.0395], ["Si", 0.0199, 0.2375, 0.9992], ["Si", 0.226, 0.0291, 0.9974], ["Si", 0.9871, 0.7832, 0.9993], ["Si", 0.2668, 0.4795, 0.0011], ["Si", 0.4851, 0.2767, 0.0035], ["Si", 0.7755, 0.9869, 0.0012], ["Si", 0.5101, 0.7327, 0.0022], ["Si", 0.7215, 0.5244, 0.0006], ["O", 0.6892, 0.8635, 0.7325], ["O", 0.6716, 0.4135, 0.5528], ["La", 0.2907, 0.1866, 0.7606], ["O", 0.7541, 0.699, 0.6569], ["O", 0.2138, 0.5799, 0.6776], ["La", 0.7673, 0.2704, 0.9196], ["O", 0.1544, 0.2749, 0.7126], ["La", 0.1117, 0.3983, 0.8403], ["O", 0.9204, 0.2215, 0.549], ["O", 0.2878, 0.0097, 0.7127], ["O", 0.9711, 0.3716, 0.7812], ["O", 0.4749, 0.0462, 0.7807], ["O", 0.6261, 0.0283, 0.6396], ["O", 0.7253, 0.2238, 0.4739], ["La", 0.2481, 0.7953, 0.7067], ["O", 0.8184, 0.6925, 0.8997], ["O", 0.4998, 0.0441, 0.4765], ["O", 0.5699, 0.7666, 0.5736], ["O", 0.4317, 0.2237, 0.7004], ["O", 0.7521, 0.4753, 0.9536], ["La", 0.9188, 0.2603, 0.7168], ["O", 0.6178, 0.6314, 0.9892], ["La", 0.6091, 0.6578, 0.9018], ["O", 0.0952, 0.8801, 0.6572], ["O", 0.0521, 0.7381, 0.9564], ["O", 0.4487, 0.3306, 0.7885], ["La", 0.8286, 0.9102, 0.8967], ["O", 0.9093, 0.6204, 0.7958], ["La", 0.4529, 0.868, 0.8203], ["La", 0.789, 0.1498, 0.6151], ["O", 0.1971, 0.3176, 0.6222], ["La", 0.9604, 0.5474, 0.9277], ["O", 0.4374, 0.8202, 0.6656], ["O", 0.2131, 0.5204, 0.7908], ["O", 0.6202, 0.3641, 0.8705], ["La", 0.0909, 0.8726, 0.585], ["O", 0.7363, 0.2593, 0.7742], ["La", 0.5078, 0.9889, 0.5796], ["O", 0.5819, 0.6888, 0.8313], ["O", 0.1422, 0.1711, 0.8192], ["O", 0.1451, 0.0676, 0.5881], ["La", 0.2065, 0.5743, 0.5136], ["La", 0.2542, 0.7106, 0.9156], ["O", 0.7447, 0.2912, 0.6695], ["O", 0.5618, 0.4757, 0.4713], ["La", 0.5081, 0.0034, 0.9364], ["La", 0.4148, 0.3595, 0.9063], ["O", 0.317, 0.8786, 0.5625], ["La", 0.0708, 0.5088, 0.6216], ["Ca", 0.5828, 0.6007, 0.5229], ["O", 0.9534, 0.0551, 0.7472], ["O", 0.5275, 0.4976, 0.6709], ["La", 0.1607, 0.1149, 0.6601], ["La", 0.2081, 0.08, 0.8833], ["La", 0.9101, 0.902, 0.7044], ["La", 0.1693, 0.2442, 0.5532], ["O", 0.3923, 0.5568, 0.5478], ["La", 0.7903, 0.4485, 0.8124], ["La", 0.2846, 0.9953, 0.5002], ["La", 0.5923, 0.3473, 0.7215], ["La", 0.0594, 0.5405, 0.7383], ["La", 0.5847, 0.1853, 0.8248], ["O", 0.7312, 0.7141, 0.4859], ["La", 0.5142, 0.0071, 0.7033], ["O", 0.0983, 0.615, 0.8753], ["O", 0.7277, 0.044, 0.9565], ["O", 0.8756, 0.8806, 0.9847], ["O", 0.2184, 0.7607, 0.4764], ["O", 0.3802, 0.3806, 0.9872], ["O", 0.2706, 0.8527, 0.8578], ["O", 0.0528, 0.0059, 0.4805], ["O", 0.4022, 0.5662, 0.8829], ["O", 0.2843, 0.9779, 0.9536], ["Ca", 0.7427, 0.7479, 0.7904], ["O", 0.6005, 0.8791, 0.8887], ["O", 0.4379, 0.1175, 0.8805], ["O", 0.3732, 0.3679, 0.4455], ["O", 0.2113, 0.5285, 0.9574], ["O", 0.0226, 0.5352, 0.4733], ["O", 0.1679, 0.6687, 0.5808], ["O", 0.8772, 0.8775, 0.45], ["O", 0.9418, 0.0983, 0.6634], ["O", 0.0207, 0.9878, 0.8762], ["O", 0.9417, 0.4633, 0.6815], ["O", 0.3865, 0.1485, 0.5483], ["La", 0.9312, 0.099, 0.8157], ["O", 0.3776, 0.8822, 0.4385], ["La", 0.0487, 0.767, 0.8217], ["La", 0.4309, 0.5482, 0.8013], ["O", 0.1215, 0.1325, 0.9827], ["O", 0.874, 0.3784, 0.443], ["O", 0.7654, 0.1221, 0.8666], ["O", 0.5417, 0.2313, 0.9584], ["O", 0.8658, 0.8827, 0.8219], ["La", 0.8378, 0.0607, 0.5117], ["Ca", 0.7527, 0.4855, 0.6406], ["Ca", 0.3254, 0.3941, 0.671], ["O", 0.9083, 0.3979, 0.8747], ["O", 0.4589, 0.7738, 0.956], ["O", 0.9548, 0.3054, 0.9602], ["O", 0.0827, 0.4359, 0.5509], ["O", 0.6354, 0.5403, 0.7595], ["O", 0.2289, 0.2966, 0.8915], ["La", 0.8726, 0.4256, 0.5264], ["O", 0.2237, 0.2067, 0.4759], ["La", 0.5469, 0.2721, 0.516], ["O", 0.877, 0.9353, 0.573], ["La", 0.5833, 0.6887, 0.7022], ["La", 0.3791, 0.6934, 0.6014], ["La", 0.7726, 0.7554, 0.589], ["O", 0.0606, 0.7722, 0.7453], ["O", 0.8738, 0.5641, 0.5868], ["O", 0.4071, 0.7407, 0.7614], ["O", 0.6629, 0.1121, 0.5525]]}, "structure_after_r2scan": {"lattice_angstrom": [[10.88, 0.0, 0.0], [0.0, 10.88, 0.0], [0.0, 0.0, 31.665]], "sites_fractional": [["Si", 0.9974, 0.9637, 0.4309], ["Si", 0.269, 0.2647, 0.4313], ["Si", 0.9773, 0.4831, 0.428], ["Si", 0.2778, 0.7667, 0.4259], ["Si", 0.4845, 0.989, 0.4246], ["Si", 0.7776, 0.2618, 0.4282], ["Si", 0.4983, 0.4525, 0.4304], ["Si", 0.7687, 0.7704, 0.4349], ["Si", 0.1277, 0.3758, 0.3887], ["Si", 0.3698, 0.1259, 0.3843], ["Si", 0.1297, 0.8639, 0.3838], ["Si", 0.3904, 0.6138, 0.3908], ["Si", 0.6314, 0.3597, 0.3836], ["Si", 0.8901, 0.1166, 0.389], ["Si", 0.6338, 0.8761, 0.3882], ["Si", 0.8687, 0.627, 0.3884], ["Si", 0.0044, 0.2496, 0.3446], ["Si", 0.2465, 0.9995, 0.3423], ["Si", 0.996, 0.7445, 0.3431], ["Si", 0.2532, 0.5015, 0.3454], ["Si", 0.4982, 0.2458, 0.3417], ["Si", 0.7543, 0.003, 0.3445], ["Si", 0.5042, 0.7493, 0.3454], ["Si", 0.7485, 0.5007, 0.3436], ["Si", 0.125, 0.125, 0.3006], ["Si", 0.375, 0.375, 0.3006], ["Si", 0.125, 0.625, 0.3006], ["Si", 0.375, 0.875, 0.3006], ["Si", 0.625, 0.125, 0.3006], ["Si", 0.875, 0.375, 0.3006], ["Si", 0.625, 0.625, 0.3006], ["Si", 0.875, 0.875, 0.3006], ["Si", 0.0, 0.0, 0.2577], ["Si", 0.25, 0.25, 0.2577], ["Si", 0.0, 0.5, 0.2577], ["Si", 0.25, 0.75, 0.2577], ["Si", 0.5, 0.0, 0.2577], ["Si", 0.75, 0.25, 0.2577], ["Si", 0.5, 0.5, 0.2577], ["Si", 0.75, 0.75, 0.2577], ["Si", 0.125, 0.375, 0.2147], ["Si", 0.375, 0.125, 0.2147], ["Si", 0.125, 0.875, 0.2147], ["Si", 0.375, 0.625, 0.2147], ["Si", 0.625, 0.375, 0.2147], ["Si", 0.875, 0.125, 0.2147], ["Si", 0.625, 0.875, 0.2147], ["Si", 0.875, 0.625, 0.2147], ["Si", 0.0, 0.25, 0.1718], ["Si", 0.25, 0.0, 0.1718], ["Si", 0.0, 0.75, 0.1718], ["Si", 0.25, 0.5, 0.1718], ["Si", 0.5, 0.25, 0.1718], ["Si", 0.75, 0.0, 0.1718], ["Si", 0.5, 0.75, 0.1718], ["Si", 0.75, 0.5, 0.1718], ["Si", 0.125, 0.125, 0.1288], ["Si", 0.375, 0.375, 0.1288], ["Si", 0.125, 0.625, 0.1288], ["Si", 0.375, 0.875, 0.1288], ["Si", 0.625, 0.125, 0.1288], ["Si", 0.875, 0.375, 0.1288], ["Si", 0.625, 0.625, 0.1288], ["Si", 0.875, 0.875, 0.1288], ["Si", 0.9984, 0.0032, 0.0868], ["Si", 0.2489, 0.2508, 0.0861], ["Si", 0.9968, 0.5026, 0.0843], ["Si", 0.2454, 0.755, 0.0856], ["Si", 0.4975, 0.0018, 0.0849], ["Si", 0.7508, 0.2506, 0.0856], ["Si", 0.4975, 0.502, 0.0872], ["Si", 0.7483, 0.7511, 0.0848], ["Si", 0.1229, 0.3741, 0.043], ["Si", 0.3704, 0.1252, 0.0413], ["Si", 0.1225, 0.8845, 0.0424], ["Si", 0.3695, 0.6264, 0.0449], ["Si", 0.6236, 0.3775, 0.0446], ["Si", 0.8797, 0.1298, 0.0428], ["Si", 0.6223, 0.8784, 0.0414], ["Si", 0.872, 0.6281, 0.0392], ["Si", 0.0173, 0.2385, 0.9978], ["Si", 0.2211, 0.0279, 0.9969], ["Si", 0.9806, 0.7821, 0.9997], ["Si", 0.267, 0.4815, 0.0025], ["Si", 0.4825, 0.2722, 0.0024], ["Si", 0.7718, 0.9887, 0.0015], ["Si", 0.5065, 0.7327, 0.0018], ["Si", 0.7147, 0.5227, 0.9998], ["O", 0.6825, 0.8657, 0.7337], ["O", 0.6845, 0.3452, 0.5658], ["La", 0.2642, 0.1787, 0.7616], ["O", 0.7522, 0.7021, 0.6589], ["O", 0.1875, 0.5688, 0.6795], ["La", 0.7583, 0.268, 0.9178], ["O", 0.1339, 0.2733, 0.7139], ["La", 0.0954, 0.4004, 0.8374], ["O", 0.9236, 0.202, 0.5481], ["O", 0.2643, 0.0044, 0.7125], ["O", 0.9473, 0.3704, 0.7804], ["O", 0.4593, 0.0488, 0.7802], ["O", 0.5967, 0.0344, 0.6418], ["O", 0.7349, 0.2145, 0.4747], ["La", 0.2303, 0.7881, 0.7051], ["O", 0.8109, 0.6905, 0.899], ["O", 0.4977, 0.0511, 0.4708], ["O", 0.5633, 0.7432, 0.5751], ["O", 0.4066, 0.2186, 0.7005], ["O", 0.7442, 0.4717, 0.9529], ["La", 0.8852, 0.2556, 0.7163], ["O", 0.6107, 0.629, 0.9877], ["La", 0.6019, 0.6595, 0.8999], ["O", 0.0772, 0.8777, 0.6571], ["O", 0.043, 0.7365, 0.9562], ["O", 0.4114, 0.3414, 0.786], ["La", 0.8267, 0.9109, 0.8993], ["O", 0.8829, 0.6216, 0.7936], ["La", 0.4338, 0.8798, 0.8238], ["La", 0.7498, 0.1627, 0.6133], ["O", 0.1737, 0.3117, 0.6226], ["La", 0.9483, 0.5457, 0.9265], ["O", 0.419, 0.8123, 0.6611], ["O", 0.1775, 0.5492, 0.7912], ["O", 0.5959, 0.3776, 0.871], ["La", 0.1021, 0.8579, 0.5853], ["O", 0.7014, 0.2715, 0.7717], ["La", 0.4844, 0.9614, 0.5842], ["O", 0.5718, 0.6945, 0.8292], ["O", 0.1231, 0.1704, 0.8203], ["O", 0.1569, 0.0551, 0.5909], ["La", 0.1976, 0.5737, 0.5159], ["La", 0.2419, 0.7194, 0.9169], ["O", 0.7107, 0.2947, 0.671], ["O", 0.5756, 0.4614, 0.4738], ["La", 0.5019, 0.0021, 0.9347], ["La", 0.3972, 0.3915, 0.9101], ["O", 0.3102, 0.8653, 0.5537], ["La", 0.0512, 0.4985, 0.6205], ["Ca", 0.5599, 0.6252, 0.5144], ["O", 0.9295, 0.0583, 0.7474], ["O", 0.5058, 0.5169, 0.6625], ["La", 0.1291, 0.106, 0.661], ["La", 0.188, 0.0899, 0.8865], ["La", 0.8894, 0.9007, 0.7035], ["La", 0.1587, 0.2327, 0.5542], ["O", 0.3898, 0.543, 0.5437], ["La", 0.7669, 0.453, 0.8113], ["La", 0.2834, 0.9906, 0.4973], ["La", 0.5597, 0.3541, 0.7196], ["La", 0.0269, 0.5404, 0.7351], ["La", 0.553, 0.1994, 0.825], ["O", 0.7106, 0.7278, 0.479], ["La", 0.488, 0.0088, 0.7044], ["O", 0.0893, 0.6083, 0.8762], ["O", 0.7219, 0.0462, 0.9571], ["O", 0.8719, 0.8821, 0.9847], ["O", 0.2221, 0.7486, 0.4725], ["O", 0.3784, 0.3801, 0.9902], ["O", 0.2375, 0.8516, 0.8559], ["O", 0.0542, 0.0035, 0.4764], ["O", 0.3873, 0.5869, 0.881], ["O", 0.2756, 0.974, 0.9527], ["Ca", 0.7384, 0.7706, 0.7954], ["O", 0.6028, 0.8745, 0.8903], ["O", 0.4187, 0.0731, 0.8734], ["O", 0.381, 0.3624, 0.4441], ["O", 0.2252, 0.5272, 0.9563], ["O", 0.0162, 0.5346, 0.4734], ["O", 0.174, 0.6493, 0.5853], ["O", 0.8767, 0.8768, 0.4453], ["O", 0.9094, 0.1008, 0.661], ["O", 0.9851, 0.047, 0.887], ["O", 0.9172, 0.4535, 0.678], ["O", 0.3846, 0.1307, 0.5467], ["La", 0.9125, 0.1064, 0.8176], ["O", 0.3813, 0.8775, 0.4355], ["La", 0.053, 0.7477, 0.818], ["La", 0.4099, 0.5622, 0.8002], ["O", 0.1217, 0.1356, 0.9813], ["O", 0.8733, 0.3752, 0.4409], ["O", 0.7299, 0.1291, 0.8634], ["O", 0.5294, 0.2316, 0.9554], ["O", 0.8811, 0.8872, 0.8269], ["La", 0.8404, 0.0366, 0.5127], ["Ca", 0.7291, 0.4789, 0.6372], ["Ca", 0.2826, 0.3786, 0.6765], ["O", 0.8928, 0.3947, 0.8725], ["O", 0.4517, 0.775, 0.9561], ["O", 0.9509, 0.3061, 0.9591], ["O", 0.0696, 0.4249, 0.5495], ["O", 0.5997, 0.5409, 0.7562], ["O", 0.2335, 0.3042, 0.8866], ["La", 0.8627, 0.4005, 0.5264], ["O", 0.2234, 0.2107, 0.476], ["La", 0.5462, 0.2414, 0.5175], ["O", 0.8972, 0.8989, 0.5643], ["La", 0.5775, 0.6971, 0.7032], ["La", 0.3908, 0.6407, 0.6081], ["La", 0.7702, 0.7488, 0.59], ["O", 0.0405, 0.7672, 0.742], ["O", 0.8536, 0.5545, 0.5832], ["O", 0.3891, 0.7531, 0.761], ["O", 0.6548, 0.0678, 0.5518]]}, "definitions": "The barrier for holes is the channel's valence edge less the insulator's, and that for electrons is the insulator's conduction edge less the channel's. By our own rule, the glass's valence edge passes over one filled level for every 20 anions, which in oxides usually puts it 0.2 to 0.7 eV under the highest, and with nitrogen can put it further. Its conduction edge passes over up to as many empty levels that are spread over fewer than ten atoms.", "run_times": ["r²SCAN and HSE06 on the channel's crystal in our DFT code (8 atoms): 26 s on 16 vCPUs (Intel Xeon).", "melt, quench and vibrations of the glass with PET-MAD, 6 runs (93 atoms): 1,670 to 1,795 s each on 4 vCPUs (AMD EPYC).", "r²SCAN relaxation of the glass in our DFT code, 6 runs (93 atoms): 299 to 1,258 s each on 16 vCPUs (AMD EPYC, Intel Xeon).", "levels of the glass in our DFT code, once with HSE06 and twice with dielectric-dependent PBE0, 6 runs (93 atoms): 325 to 815 s each on 16 vCPUs (AMD EPYC, Intel Xeon).", "melt and quench of the insulator on the channel with PET-MAD, 10 runs (202 atoms): 505 to 1,480 s each on 16 vCPUs (AMD EPYC, Intel Xeon).", "r²SCAN relaxation of the stack in our DFT code, 10 runs (202 atoms): 169 to 538 s each on 16 vCPUs (AMD EPYC, Intel Xeon)."]}